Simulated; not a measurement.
{"formula": "PrNiP", "space_group": "P6_3/mmc", "property": "electric field gradients and quadrupole couplings", "method": {"name": "r²SCAN", "program": "our DFT code", "known_error": "In our tests on 74 crystals, 83 quadrupole couplings of various elements lay typically 10% from the measured ones, and within 25% four times in five, though small ones can be far off."}, "notes": ["The gradients are for atoms at rest. Vzz is the tensor's principal value of largest size. A coupling is the size of eQVzz/h, for the isotope's tabulated quadrupole moment Q (Stone, IAEA, INDC(NDS)-0833, 2021). A site's number counts its element's sites in the structure's order.", "The gradient at Ni is less sure than the known error says. In our repeats of gradients over 0.3 × 10²¹ V/m² that passed our other checks, our DFT code's and VASP's sizes differed by over a quarter at 17 of 48 sites of Ni and 12 of 44 of Ir, against 4% of all others.", "In our tests on five metals of lanthanides with 4f in the core, each relaxed in both codes, our DFT code's and VASP's gradients at atoms other than the lanthanide and Pt differed by up to a quarter, and small ones and their asymmetries by more.", "Any hyperfine field from the 4f moments of Pr is left out.", "The remaining notes are on the crystal's structure and ground state.", "Pr is calculated as trivalent, with its 4f electrons held in the core, so their moment and levels are left out. Its PAW file is pslibrary's, regenerated with an added f projector that was set by agreement with VASP."], "caution": "Some of these results are doubtful; see the notes after them.", "values": {"sites": {"Pr1": {"Vzz_1e21_V_per_m2": null}, "Pr2": {"Vzz_1e21_V_per_m2": null}, "Ni": {"Vzz_1e21_V_per_m2": 6.27, "asymmetry": 0.0, "Vzz_axis": "along c", "isotope": "61Ni", "quadrupole_coupling_size_MHz": 24.6, "highest_NQR_line_MHz": 12.3}, "P": {"Vzz_1e21_V_per_m2": -1.01, "asymmetry": 0.0}}}, "structure": {"cell": {"a": 3.963, "c": 16.455}, "sites": [["Pr", "2a", 0, 0, 0], ["Pr", "2b", 0, 0, 0.25], ["Ni", "4f", "1/3", "2/3", 0.124], ["P", "4f", "1/3", "2/3", 0.6254]], "relaxed_in": "r²SCAN", "starting_structure": "a calculated one from the Materials Project"}, "ground_state": {"method": "r²SCAN", "program": "our DFT code", "energy_above_hull_meV_per_atom": 11, "magnetic_order_without_4f_moments": "none"}, "notes_on_the_results": {"notes": ["In 10²¹ V/m², Vzz comes out as −5.24 (asymmetry 0.00) at Pr1 and −3.93 (asymmetry 0.00) at Pr2. That isn't given as a value, since the 4f electrons are frozen as a round shell, which leaves out their own gradient.", "By Löwdin's projections, Ni's d orbitals hold 8.90 electrons, and dxy + dx²−y² − (dxz + dyz)/2 − dz² is −0.07, with z along the axis of Vzz. These counts move charge from anions to cations, so they compare only between sites with like neighbours, and to about 0.03 electron. A positive imbalance makes Vzz more positive, but uneven p orbitals, which aren't counted, often outweigh it.", "At P, a coarser mesh of k-points may change the gradient by up to a quarter, or by 0.04 × 10²¹ V/m² where it is small.", "The remaining notes are on the crystal's structure and ground state.", "The crystal lies 11 meV per atom above another structure of this formula, in space group P6_3/mmc too but with its atoms arranged differently."]}, "run_times": {"this_property": ["Our DFT code, r²SCAN single point with electric field gradients (12 atoms, 1,024 k-points): 10 s on 16 vCPUs (AMD EPYC).", "Our DFT code, r²SCAN single point with electric field gradients (12 atoms, 441 k-points): 18 s on 4 vCPUs (AMD EPYC).", "Our DFT code, r²SCAN single point (12 atoms, 507 k-points): 24 s on 4 vCPUs (AMD EPYC).", "Together these used 5.5 vCPU-minutes."]}}